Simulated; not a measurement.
{"formula": "LaIr2Zn5", "space_group": "Immm", "property": "orbital make-up of the electronic states", "method": {"name": "r²SCAN, with Löwdin's projections of the states", "program": "our DFT code", "known_error": "In our tests on 61 crystals, our DFT code and VASP agreed within 0.05 eV on a centre and 1 point on a share nine times in ten, but another choice of orbitals often changes a share by 10 to 60% of itself, and typically moves a centre by 0.1 eV, or by 0.3 for an early metal's d and 0.7 for a metal's p."}, "notes": ["Our DFT code projects the states on free atoms' orbitals, made orthogonal by Löwdin's method, and our own script averages over energy, so counts and shares are approximate.", "A shell's centre is the mean energy of the middle 80% of its filled states, over all its element's atoms, and its marks are the means around their 10% and 90% points. Its count includes its share of the bonds, so a formally empty shell has one too.", "In our tests against measurement (in arXiv:1505.05245 and arXiv:2007.11150), r²SCAN put the d states of Zn and Cd 1.6 to 3.2 eV too high.", "Energies are from the Fermi level, and states are counted down to −12 eV, or −17 for La 5d and Zn 3d. A shell may have gaps between its marks, so its centre is a mean and needn't be a level. Weight in a distant band can pull a mark far out, and the centre too.", "Densities of states are of both spins, and are converged to about 5%, except beside narrow peaks and in dips. Those at the Fermi level are averaged over about 0.1 eV, so beside a steep edge they take in its tail.", "The d shell of La is wide enough to take in part of the neighbours' states, so its weight in the filled states and at the Fermi level can be too high.", "The f shell of La is empty in the free atom, so its count is mixed in from other states, and its weight in the filled states and at the Fermi level depends much on the projection.", "These states are calculated without spin–orbit coupling, which would split Ir 5d."], "caution": "Some of these results are doubtful; see the notes after them.", "values": {"filled_shells": {"La 5d": {"electrons_per_atom": 2.5, "centre_eV": -2.57, "lower_mark_eV": -6.1, "upper_mark_eV": -0.4}, "La 4f": {"electrons_per_atom": 0.2, "centre_eV": -1.81, "lower_mark_eV": -4.2, "upper_mark_eV": -0.2}, "Ir 5d": {"electrons_per_atom": 8.5, "centre_eV": -2.58, "lower_mark_eV": -5.0, "upper_mark_eV": -1.2}, "Zn 3d": {"electrons_per_atom": 10.0, "centre_eV": -7.31, "lower_mark_eV": -7.8, "upper_mark_eV": -6.8}}, "states_at_the_fermi_level_per_eV_per_atom": 0.33, "mean_states_per_eV_per_atom_in_ranges_from_the_fermi_level": {"−1.5 to 0 eV": 0.45, "−0.3 to 0 eV": 0.38, "0 to 0.3 eV": 0.36, "0 to 1.5 eV": 0.45}, "shares_at_the_fermi_level_percent": {"Ir 5d": 25, "La 5d": 19, "La 4f": 3, "Zn 3d": 2, "the rest": 51}, "states_at_the_fermi_level_per_eV_per_atom_of_its_element": {"La 5d": 0.52, "La 4f": 0.089, "Ir 5d": 0.33, "Zn 3d": 0.008}}, "structure": {"cell": {"a": 4.059, "b": 7.485, "c": 9.44}, "sites": [["La", "2a", 0, 0, 0], ["Ir", "4j", 0.5, 0, 0.2402], ["Zn", "2d", 0.5, 0, 0.5], ["Zn", "8l", 0, 0.1796, 0.339]], "relaxed_in": "r²SCAN", "starting_structure": "a calculated one from the Alexandria database"}, "ground_state": {"method": "r²SCAN", "program": "our DFT code", "energy_above_hull_meV_per_atom": 72, "magnetic_order": "none"}, "notes_on_the_results": {"notes": ["Within 1.5 eV of the Fermi level the density of states, per eV and atom and averaged over about 0.1 eV, is highest (0.84) at the lower end of that range. Within 1.5 eV of the Fermi level it is lowest (0.33) at the Fermi level.", "The rest of the states lies in shells that aren't named, such as most elements' outer s, or in no orbital, as between the atoms. At the Fermi level it is so large that the named shells are a poor description. Most metals' empty p shells aren't projected on, so their neighbours' counts and shares take in part of that weight."]}, "run_times": {"this_property": ["Our DFT code, r²SCAN single point with density of states (8 atoms, 10×10×10 k-mesh, 18×18×18 k-mesh for the density of states): 44 s on 16 vCPUs (AMD EPYC)."]}}